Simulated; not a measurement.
{"series": "Crystals in Pnma with 4 Pt, 4 Si and 4 X in the primitive cell: Hall coefficients", "what_changes": "the element X, and at times its site or the structure's type", "about": "These values are gathered from the members' own records, and the series may have further members that aren't given here. A pair of members is compared in the methods that have both. The methods disagree on it if two put it in opposite orders, each by more than any stated margin, and it's otherwise too close to tell if one is within that margin. Signs are counted likewise. A percentage is null where the mean size is within the margin. Agreement between methods doesn't show that they're right.", "quantities": [{"quantity": "the mean weak-field Hall coefficient at 295 K, for equal mean free paths, in 1e-10 m³/C", "methods_and_checks": ["Plane-wave PAW DFT, on perfect crystals at zero pressure, some of which may really be disordered, or stable only at another pressure or temperature. The main method is r²SCAN. Every method takes the main one's 0 K lattice. The transport is semiclassical, and the scattering isn't calculated: all states are assumed to have equal paths. The mean is a third of the Hall tensor's trace, and is negative for electrons. Our Hall coefficients missed their lab check, which was fixed beforehand for equal paths. In 15 nonmagnetic compounds at room temperature, two of them silicides and none an aluminide, the main method's differed from the measured ones by a median 59%, with one sign wrong, and 5 of 14 elements' signs were wrong too. For equal times the compounds' differed by 57%, with no sign wrong. With the phonons' own scattering they differed by 39%, with no sign wrong, in the 14 that gave a value. Most of the measurements are of films or were read off figures, and three doubtful ones were left out. Other studies of three of our worst misses, which we looked for only afterwards, differ from those used by up to tenfold and lie nearer to ours, so these figures may overstate our errors up to twofold."], "members": [{"member": "CaPtSi (Pnma)", "note": "In HSE06 the program warned of a possible lower state, with a gap or unpaired spins, though true metals can get that warning too. None was searched for. For a field along at least one axis, the Hall coefficient's sign depends on the scattering. In r²SCAN its bands' parts of the mean Hall coefficient for equal paths nearly cancel, so unequal scattering could change even its sign.", "r²SCAN": 0.031, "PBEsol": -0.139, "LAK": 0.113, "HSE06": -0.208, "r²SCAN with spin–orbit coupling": 0.263}, {"member": "ScPtSi (Pnma)", "note": "In HSE06 the program warned of a possible lower state, with a gap or unpaired spins, though true metals can get that warning too. None was searched for. In r²SCAN its ρλ differs 3.1-fold between directions, so a polycrystal's Hall coefficient can lie far from this mean.", "r²SCAN": 3.05, "PBEsol": 2.69, "LAK": 3.15, "HSE06": 3.52, "r²SCAN with spin–orbit coupling": 3.52}, {"member": "TiPtSi (Pnma)", "note": "For a field along at least one axis, the Hall coefficient's sign depends on the scattering.", "r²SCAN": 47.6, "PBEsol": 40.2, "LAK": 49.9, "HSE06": 72.8, "r²SCAN with spin–orbit coupling": 47.6}, {"member": "YPtSi (Pnma)", "note": "In HSE06 the program warned of a possible lower state, with a gap or unpaired spins, though true metals can get that warning too. None was searched for. For a field along at least one axis, the Hall coefficient's sign depends on the scattering. In r²SCAN its ρλ differs 2.2-fold between directions, so a polycrystal's Hall coefficient can lie far from this mean.", "r²SCAN": 1.93, "PBEsol": 1.91, "LAK": 1.98, "HSE06": 2.3, "r²SCAN with spin–orbit coupling": 2.04}, {"member": "ZrPtSi (Pnma)", "note": "In HSE06 and r²SCAN with spin–orbit coupling its Fermi surface is small, so a slight shift of its bands or slight doping could change these values greatly. The mean Hall coefficient's sign depends on the scattering: r²SCAN's for equal paths is the opposite of that for equal times, and so may be wrong. In r²SCAN its bands' parts of the mean Hall coefficient for equal paths nearly cancel, so unequal scattering could change even its sign.", "r²SCAN": 0.071, "PBEsol": 6.88, "LAK": -0.74, "HSE06": -6.4, "r²SCAN with spin–orbit coupling": -4.58}, {"member": "NbPtSi (Pnma)", "note": "In HSE06 the program warned of a possible lower state, with a gap or unpaired spins, though true metals can get that warning too. None was searched for. In r²SCAN its bands' parts of the mean Hall coefficient for equal paths nearly cancel, so unequal scattering could change even its sign.", "r²SCAN": -3.25, "PBEsol": -3.44, "LAK": -3.23, "HSE06": -4.3, "r²SCAN with spin–orbit coupling": -3.13}, {"member": "LuPtSi (Pnma)", "note": "In HSE06 the program warned of a possible lower state, with a gap or unpaired spins, though true metals can get that warning too. None was searched for. In r²SCAN its ρλ differs 2.4-fold between directions, so a polycrystal's Hall coefficient can lie far from this mean.", "r²SCAN": 2.57, "PBEsol": 2.32, "LAK": 2.72, "HSE06": 2.93, "r²SCAN with spin–orbit coupling": 2.87}, {"member": "HfPtSi (Pnma)", "note": "In r²SCAN, LAK, HSE06 and r²SCAN with spin–orbit coupling its Fermi surface is small, so a slight shift of its bands or slight doping could change these values greatly. The mean Hall coefficient's sign depends on the scattering: r²SCAN's for equal paths is the opposite of that for equal times, and so may be wrong. In r²SCAN its bands' parts of the mean Hall coefficient for equal paths nearly cancel, so unequal scattering could change even its sign.", "r²SCAN": 30.3, "PBEsol": 25.7, "LAK": 32.1, "HSE06": 35.2, "r²SCAN with spin–orbit coupling": 14.6}], "agreement": {"margin": 0.05, "all methods": {"on_each_member's_sign": {"agree": 6, "disagree": 2}, "on_each_pair's_order": {"agree": 23, "disagree": 5}}, "PBEsol against r²SCAN": {"on_each_member's_sign": {"agree": 7, "disagree": 0, "too_close_to_tell": 1}, "on_each_pair's_order": {"agree": 24, "disagree": 3, "too_close_to_tell": 1}, "mean_difference": -0.773, "mean_absolute_difference_as_percent_of_the_mean_size": 22.3, "mean_absolute_difference_in_changes_between_members_as_percent_of_their_mean_size": 23.8}, "LAK against r²SCAN": {"on_each_member's_sign": {"agree": 6, "disagree": 1, "too_close_to_tell": 1}, "on_each_pair's_order": {"agree": 27, "disagree": 0, "too_close_to_tell": 1}, "mean_difference": 0.461, "mean_absolute_difference_as_percent_of_the_mean_size": 6.0, "mean_absolute_difference_in_changes_between_members_as_percent_of_their_mean_size": 6.0}, "HSE06 against r²SCAN": {"on_each_member's_sign": {"agree": 6, "disagree": 1, "too_close_to_tell": 1}, "on_each_pair's_order": {"agree": 26, "disagree": 1, "too_close_to_tell": 1}, "mean_difference": 2.94, "mean_absolute_difference_as_percent_of_the_mean_size": 44.0, "mean_absolute_difference_in_changes_between_members_as_percent_of_their_mean_size": 49.1}, "r²SCAN with spin–orbit coupling against r²SCAN": {"on_each_member's_sign": {"agree": 6, "disagree": 1, "too_close_to_tell": 1}, "on_each_pair's_order": {"agree": 26, "disagree": 1, "too_close_to_tell": 1}, "mean_difference": -2.39, "mean_absolute_difference_as_percent_of_the_mean_size": 24.3, "mean_absolute_difference_in_changes_between_members_as_percent_of_their_mean_size": 26.8}}}, {"quantity": "the mean weak-field Hall coefficient at 295 K, for equal relaxation times, in 1e-10 m³/C", "methods_and_checks": ["Plane-wave PAW DFT, on perfect crystals at zero pressure, some of which may really be disordered, or stable only at another pressure or temperature. The main method is r²SCAN. Every method takes the main one's 0 K lattice. The transport is semiclassical, and the scattering isn't calculated: all states are assumed to have equal times. The mean is a third of the Hall tensor's trace, and is negative for electrons. Our Hall coefficients missed their lab check, which was fixed beforehand for equal paths. In 15 nonmagnetic compounds at room temperature, two of them silicides and none an aluminide, the main method's differed from the measured ones by a median 59%, with one sign wrong, and 5 of 14 elements' signs were wrong too. For equal times the compounds' differed by 57%, with no sign wrong. With the phonons' own scattering they differed by 39%, with no sign wrong, in the 14 that gave a value. Most of the measurements are of films or were read off figures, and three doubtful ones were left out. Other studies of three of our worst misses, which we looked for only afterwards, differ from those used by up to tenfold and lie nearer to ours, so these figures may overstate our errors up to twofold."], "members": [{"member": "CaPtSi (Pnma)", "note": "In HSE06 the program warned of a possible lower state, with a gap or unpaired spins, though true metals can get that warning too. None was searched for. For a field along at least one axis, the Hall coefficient's sign depends on the scattering. In r²SCAN its bands' parts of the mean Hall coefficient for equal paths nearly cancel, so unequal scattering could change even its sign.", "r²SCAN": 0.851, "PBEsol": 0.697, "LAK": 0.924, "HSE06": 0.805, "r²SCAN with spin–orbit coupling": 0.569}, {"member": "ScPtSi (Pnma)", "note": "In HSE06 the program warned of a possible lower state, with a gap or unpaired spins, though true metals can get that warning too. None was searched for. In r²SCAN its ρλ differs 3.1-fold between directions, so a polycrystal's Hall coefficient can lie far from this mean.", "r²SCAN": 3.21, "PBEsol": 2.88, "LAK": 3.34, "HSE06": 3.57, "r²SCAN with spin–orbit coupling": 3.14}, {"member": "TiPtSi (Pnma)", "note": "For a field along at least one axis, the Hall coefficient's sign depends on the scattering.", "r²SCAN": 7.72, "PBEsol": 7.97, "LAK": 6.02, "HSE06": 2.73, "r²SCAN with spin–orbit coupling": 0.393}, {"member": "YPtSi (Pnma)", "note": "In HSE06 the program warned of a possible lower state, with a gap or unpaired spins, though true metals can get that warning too. None was searched for. For a field along at least one axis, the Hall coefficient's sign depends on the scattering. In r²SCAN its ρλ differs 2.2-fold between directions, so a polycrystal's Hall coefficient can lie far from this mean.", "r²SCAN": 3.88, "PBEsol": 3.77, "LAK": 3.85, "HSE06": 3.54, "r²SCAN with spin–orbit coupling": 3.32}, {"member": "ZrPtSi (Pnma)", "note": "In HSE06 and r²SCAN with spin–orbit coupling its Fermi surface is small, so a slight shift of its bands or slight doping could change these values greatly. The mean Hall coefficient's sign depends on the scattering: r²SCAN's for equal paths is the opposite of that for equal times, and so may be wrong. In r²SCAN its bands' parts of the mean Hall coefficient for equal paths nearly cancel, so unequal scattering could change even its sign.", "r²SCAN": -37.7, "PBEsol": -32.7, "LAK": -38.0, "HSE06": -36.6, "r²SCAN with spin–orbit coupling": -33.2}, {"member": "NbPtSi (Pnma)", "note": "In HSE06 the program warned of a possible lower state, with a gap or unpaired spins, though true metals can get that warning too. None was searched for. In r²SCAN its bands' parts of the mean Hall coefficient for equal paths nearly cancel, so unequal scattering could change even its sign.", "r²SCAN": -2.47, "PBEsol": -2.89, "LAK": -2.14, "HSE06": -2.87, "r²SCAN with spin–orbit coupling": -0.294}, {"member": "LuPtSi (Pnma)", "note": "In HSE06 the program warned of a possible lower state, with a gap or unpaired spins, though true metals can get that warning too. None was searched for. In r²SCAN its ρλ differs 2.4-fold between directions, so a polycrystal's Hall coefficient can lie far from this mean.", "r²SCAN": 3.38, "PBEsol": 3.28, "LAK": 3.49, "HSE06": 3.31, "r²SCAN with spin–orbit coupling": 2.94}, {"member": "HfPtSi (Pnma)", "note": "In r²SCAN, LAK, HSE06 and r²SCAN with spin–orbit coupling its Fermi surface is small, so a slight shift of its bands or slight doping could change these values greatly. The mean Hall coefficient's sign depends on the scattering: r²SCAN's for equal paths is the opposite of that for equal times, and so may be wrong. In r²SCAN its bands' parts of the mean Hall coefficient for equal paths nearly cancel, so unequal scattering could change even its sign.", "r²SCAN": -14.4, "PBEsol": -19.9, "LAK": -9.19, "HSE06": 3.5, "r²SCAN with spin–orbit coupling": -23.6}], "agreement": {"margin": 0.05, "all methods": {"on_each_member's_sign": {"agree": 7, "disagree": 1}, "on_each_pair's_order": {"agree": 17, "disagree": 9, "too_close_to_tell": 2}}, "PBEsol against r²SCAN": {"on_each_member's_sign": {"agree": 8, "disagree": 0}, "on_each_pair's_order": {"agree": 28, "disagree": 0}, "mean_difference": -0.17, "mean_absolute_difference_as_percent_of_the_mean_size": 16.1, "mean_absolute_difference_in_changes_between_members_as_percent_of_their_mean_size": 18.1}, "LAK against r²SCAN": {"on_each_member's_sign": {"agree": 8, "disagree": 0}, "on_each_pair's_order": {"agree": 28, "disagree": 0}, "mean_difference": 0.478, "mean_absolute_difference_as_percent_of_the_mean_size": 10.7, "mean_absolute_difference_in_changes_between_members_as_percent_of_their_mean_size": 12.1}, "HSE06 against r²SCAN": {"on_each_member's_sign": {"agree": 7, "disagree": 1}, "on_each_pair's_order": {"agree": 18, "disagree": 8, "too_close_to_tell": 2}, "mean_difference": 1.69, "mean_absolute_difference_as_percent_of_the_mean_size": 34.2, "mean_absolute_difference_in_changes_between_members_as_percent_of_their_mean_size": 39.6}, "r²SCAN with spin–orbit coupling against r²SCAN": {"on_each_member's_sign": {"agree": 8, "disagree": 0}, "on_each_pair's_order": {"agree": 23, "disagree": 5}, "mean_difference": -1.4, "mean_absolute_difference_as_percent_of_the_mean_size": 33.4, "mean_absolute_difference_in_changes_between_members_as_percent_of_their_mean_size": 33.8}}}, {"quantity": "the transverse magnetoresistance at 295 K, in 10 T and for a path of 10 nm, in %", "methods_and_checks": ["Plane-wave PAW DFT, on perfect crystals at zero pressure, some of which may really be disordered, or stable only at another pressure or temperature. The main method is r²SCAN. Every method takes the main one's 0 K lattice. The transport is semiclassical, and the scattering isn't calculated: all states are assumed to have equal paths. It's a mean over three axes at right angles, and has no lab check."], "members": [{"member": "CaPtSi (Pnma)", "note": "In HSE06 the program warned of a possible lower state, with a gap or unpaired spins, though true metals can get that warning too. None was searched for.", "r²SCAN": 1.7, "PBEsol": 1.8, "LAK": 1.7, "HSE06": 1.7, "r²SCAN with spin–orbit coupling": 2.2}, {"member": "ScPtSi (Pnma)", "note": "In HSE06 the program warned of a possible lower state, with a gap or unpaired spins, though true metals can get that warning too. None was searched for.", "r²SCAN": 1.8, "PBEsol": 2.1, "LAK": 1.7, "HSE06": 1.4, "r²SCAN with spin–orbit coupling": 2.6}, {"member": "TiPtSi (Pnma)", "r²SCAN": 4.2, "PBEsol": 3.7, "LAK": 4.2, "HSE06": 5.9, "r²SCAN with spin–orbit coupling": 4.3}, {"member": "YPtSi (Pnma)", "note": "In HSE06 the program warned of a possible lower state, with a gap or unpaired spins, though true metals can get that warning too. None was searched for.", "r²SCAN": 2.4, "PBEsol": 2.4, "LAK": 2.5, "HSE06": 2.5, "r²SCAN with spin–orbit coupling": 2.9}, {"member": "ZrPtSi (Pnma)", "note": "In HSE06 and r²SCAN with spin–orbit coupling its Fermi surface is small, so a slight shift of its bands or slight doping could change these values greatly.", "r²SCAN": 4.1, "PBEsol": 3.8, "LAK": 4.1, "HSE06": 4.6, "r²SCAN with spin–orbit coupling": 5.0}, {"member": "NbPtSi (Pnma)", "note": "In HSE06 the program warned of a possible lower state, with a gap or unpaired spins, though true metals can get that warning too. None was searched for.", "r²SCAN": 2.7, "PBEsol": 2.8, "LAK": 2.7, "HSE06": 2.8, "r²SCAN with spin–orbit coupling": 3.6}, {"member": "LuPtSi (Pnma)", "note": "In HSE06 the program warned of a possible lower state, with a gap or unpaired spins, though true metals can get that warning too. None was searched for.", "r²SCAN": 2.3, "PBEsol": 2.4, "LAK": 2.3, "HSE06": 2.3, "r²SCAN with spin–orbit coupling": 2.9}, {"member": "HfPtSi (Pnma)", "note": "In r²SCAN, LAK, HSE06 and r²SCAN with spin–orbit coupling its Fermi surface is small, so a slight shift of its bands or slight doping could change these values greatly.", "r²SCAN": 5.7, "PBEsol": 5.3, "LAK": 5.9, "HSE06": 6.5, "r²SCAN with spin–orbit coupling": 6.1}], "agreement": {"margin": 0.01, "all methods": {"on_each_member's_sign": {"agree": 8, "disagree": 0}, "on_each_pair's_order": {"agree": 25, "disagree": 2, "too_close_to_tell": 1}}, "PBEsol against r²SCAN": {"on_each_member's_sign": {"agree": 8, "disagree": 0}, "on_each_pair's_order": {"agree": 26, "disagree": 1, "too_close_to_tell": 1}, "mean_difference": -0.075, "mean_absolute_difference_as_percent_of_the_mean_size": 7.2, "mean_absolute_difference_in_changes_between_members_as_percent_of_their_mean_size": 20.6}, "LAK against r²SCAN": {"on_each_member's_sign": {"agree": 8, "disagree": 0}, "on_each_pair's_order": {"agree": 27, "disagree": 0, "too_close_to_tell": 1}, "mean_difference": 0.025, "mean_absolute_difference_as_percent_of_the_mean_size": 1.6, "mean_absolute_difference_in_changes_between_members_as_percent_of_their_mean_size": 5.7}, "HSE06 against r²SCAN": {"on_each_member's_sign": {"agree": 8, "disagree": 0}, "on_each_pair's_order": {"agree": 27, "disagree": 1}, "mean_difference": 0.35, "mean_absolute_difference_as_percent_of_the_mean_size": 14.5, "mean_absolute_difference_in_changes_between_members_as_percent_of_their_mean_size": 44.2}, "r²SCAN with spin–orbit coupling against r²SCAN": {"on_each_member's_sign": {"agree": 8, "disagree": 0}, "on_each_pair's_order": {"agree": 26, "disagree": 1, "too_close_to_tell": 1}, "mean_difference": 0.587, "mean_absolute_difference_as_percent_of_the_mean_size": 18.9, "mean_absolute_difference_in_changes_between_members_as_percent_of_their_mean_size": 19.9}}}]}